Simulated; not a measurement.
{"series": "The ions of B(OH)2X, in the gas", "what_changes": "the ligand X", "about": "These values are gathered from the members' own records, and the series may have further members that aren't given here. A pair of members is compared in the methods that have both. The methods disagree on it if two put it in opposite orders, each by more than any stated margin, and it's otherwise too close to tell if one is within that margin. Signs are counted likewise. A percentage is null where the mean size is within the margin. Agreement between methods doesn't show that they're right.", "quantities": [{"quantity": "the vertical ionisation energy, in eV", "methods_and_checks": ["Single points in PySCF, in a triple-zeta basis with diffuse functions (quadruple zeta for CCSD(T)), on ωB97X-D3(BJ) structures, with a shared spin–orbit shift and, unless the value is vertical, zero-point energy. A member may never have been made. The check that follows covers only the members that are marked as within it. On 58 measured vertical ionisation energies of main-group molecules (all closed-shell, and mostly halides, hydrides and organics), ωB97M-V is off by a mean of 0.14 eV (1.3%), which passes the limit of 3% that was set beforehand, as do its trends."], "members": [{"member": "BH(OH)2 (X = H)", "ωB97M-V": 12.28, "PBE0-D3(BJ)": 12.08, "r²SCAN-D4": 11.89, "B2GP-PLYP-D3(BJ)": 12.38, "CCSD(T)": 12.46}, {"member": "BMe(OH)2 (X = Me)", "ωB97M-V": 11.84, "PBE0-D3(BJ)": 11.6, "r²SCAN-D4": 11.34, "B2GP-PLYP-D3(BJ)": 11.99, "CCSD(T)": 12.11}, {"member": "BF(OH)2 (X = F)", "ωB97M-V": 12.67, "PBE0-D3(BJ)": 12.46, "r²SCAN-D4": 12.26, "B2GP-PLYP-D3(BJ)": 12.84, "CCSD(T)": 12.93}, {"member": "BCl(OH)2 (X = Cl)", "ωB97M-V": 12.07, "PBE0-D3(BJ)": 11.89, "r²SCAN-D4": 11.61, "B2GP-PLYP-D3(BJ)": 12.07, "CCSD(T)": 12.15}, {"member": "B(OH)3 (X = OH, hydroxo)", "ωB97M-V": 12.21, "PBE0-D3(BJ)": 11.95, "r²SCAN-D4": 11.67, "B2GP-PLYP-D3(BJ)": 12.41, "CCSD(T)": 12.48}], "agreement": {"margin": 0.05, "all methods": {"on_each_member's_sign": {"agree": 5, "disagree": 0}, "on_each_pair's_order": {"agree": 8, "disagree": 0, "too_close_to_tell": 2}}, "PBE0-D3(BJ) against ωB97M-V": {"on_each_member's_sign": {"agree": 5, "disagree": 0}, "on_each_pair's_order": {"agree": 10, "disagree": 0}, "mean_difference": -0.218, "mean_absolute_difference_as_percent_of_the_mean_size": 1.8, "mean_absolute_difference_in_changes_between_members_as_percent_of_their_mean_size": 10.7}, "r²SCAN-D4 against ωB97M-V": {"on_each_member's_sign": {"agree": 5, "disagree": 0}, "on_each_pair's_order": {"agree": 10, "disagree": 0}, "mean_difference": -0.46, "mean_absolute_difference_as_percent_of_the_mean_size": 3.8, "mean_absolute_difference_in_changes_between_members_as_percent_of_their_mean_size": 20.9}, "B2GP-PLYP-D3(BJ) against ωB97M-V": {"on_each_member's_sign": {"agree": 5, "disagree": 0}, "on_each_pair's_order": {"agree": 9, "disagree": 0, "too_close_to_tell": 1}, "mean_difference": 0.124, "mean_absolute_difference_as_percent_of_the_mean_size": 1.0, "mean_absolute_difference_in_changes_between_members_as_percent_of_their_mean_size": 25.1}, "CCSD(T) against ωB97M-V": {"on_each_member's_sign": {"agree": 5, "disagree": 0}, "on_each_pair's_order": {"agree": 8, "disagree": 0, "too_close_to_tell": 2}, "mean_difference": 0.212, "mean_absolute_difference_as_percent_of_the_mean_size": 1.7, "mean_absolute_difference_in_changes_between_members_as_percent_of_their_mean_size": 25.1}}}, {"quantity": "the adiabatic ionisation energy, in eV", "methods_and_checks": ["Single points in PySCF, in a triple-zeta basis with diffuse functions (quadruple zeta for CCSD(T)), on ωB97X-D3(BJ) structures, with a shared spin–orbit shift and, unless the value is vertical, zero-point energy. A member may never have been made. Each ion has the lowest form that any start reached. Other isomers weren't searched for, and may lie lower. The check that follows covers only the members that are marked as within it. On 34 measured adiabatic ionisation energies of main-group molecules (mostly small hydrides, halides and alkyls, and none of Ga, In, Sn or Zn), ωB97M-V is off by a mean of 0.16 eV (1.6%), which passes the limit of 3% that was set beforehand, as do its trends."], "members": [{"member": "BH(OH)2 (X = H)", "ωB97M-V": 11.15, "PBE0-D3(BJ)": 10.94, "r²SCAN-D4": 10.73, "B2GP-PLYP-D3(BJ)": 11.14, "CCSD(T)": 11.34}, {"member": "BMe(OH)2 (X = Me)", "ωB97M-V": 10.51, "PBE0-D3(BJ)": 10.38, "r²SCAN-D4": 10.22, "B2GP-PLYP-D3(BJ)": 10.48, "CCSD(T)": 10.61}, {"member": "BF(OH)2 (X = F)", "ωB97M-V": 12.15, "PBE0-D3(BJ)": 11.95, "r²SCAN-D4": 11.74, "B2GP-PLYP-D3(BJ)": 12.24, "CCSD(T)": 12.41}, {"member": "BCl(OH)2 (X = Cl)", "ωB97M-V": 11.38, "PBE0-D3(BJ)": 11.33, "r²SCAN-D4": 11.3, "B2GP-PLYP-D3(BJ)": 11.36, "CCSD(T)": 11.46}, {"member": "B(OH)3 (X = OH, hydroxo)", "ωB97M-V": 11.57, "PBE0-D3(BJ)": 11.37, "r²SCAN-D4": 11.17, "B2GP-PLYP-D3(BJ)": 11.66, "CCSD(T)": 11.84}], "agreement": {"margin": 0.05, "all methods": {"on_each_member's_sign": {"agree": 5, "disagree": 0}, "on_each_pair's_order": {"agree": 9, "disagree": 1}}, "PBE0-D3(BJ) against ωB97M-V": {"on_each_member's_sign": {"agree": 5, "disagree": 0}, "on_each_pair's_order": {"agree": 9, "disagree": 0, "too_close_to_tell": 1}, "mean_difference": -0.158, "mean_absolute_difference_as_percent_of_the_mean_size": 1.4, "mean_absolute_difference_in_changes_between_members_as_percent_of_their_mean_size": 10.5}, "r²SCAN-D4 against ωB97M-V": {"on_each_member's_sign": {"agree": 5, "disagree": 0}, "on_each_pair's_order": {"agree": 9, "disagree": 1}, "mean_difference": -0.32, "mean_absolute_difference_as_percent_of_the_mean_size": 2.8, "mean_absolute_difference_in_changes_between_members_as_percent_of_their_mean_size": 21.6}, "B2GP-PLYP-D3(BJ) against ωB97M-V": {"on_each_member's_sign": {"agree": 5, "disagree": 0}, "on_each_pair's_order": {"agree": 10, "disagree": 0}, "mean_difference": 0.024, "mean_absolute_difference_as_percent_of_the_mean_size": 0.4, "mean_absolute_difference_in_changes_between_members_as_percent_of_their_mean_size": 9.5}, "CCSD(T) against ωB97M-V": {"on_each_member's_sign": {"agree": 5, "disagree": 0}, "on_each_pair's_order": {"agree": 10, "disagree": 0}, "mean_difference": 0.18, "mean_absolute_difference_as_percent_of_the_mean_size": 1.6, "mean_absolute_difference_in_changes_between_members_as_percent_of_their_mean_size": 14.6}}}, {"quantity": "the peak of the total cross section for ionisation by electrons, in Å²", "methods_and_checks": ["The binary-encounter-Bethe (BEB) model, on PySCF's Hartree–Fock orbitals with its threshold moved to DFT's ionisation energy, or on G₀W₀'s levels from ωB97X-D3(BJ). Both have core potentials beyond Ne. On 13 measured peak cross sections of main-group molecules (etchants, CO2 and halides of Si, Ga, Ge and Sn), BEB on Hartree–Fock's levels is off by a mean of 1.54 Å² (20.6%), and it misses the limits that were set beforehand (20% in values, 50% in their differences, and 85% of those with the right sign). On those 13, BEB on G₀W₀'s levels is off by 22.7%, and misses the limits too. On 7 more (alcohols, oxides of nitrogen and C2H2), which are too few to judge, the two are off by 12.5% and 20.6%, or 16.1% and 19.5% with a rough value for SiMe4."], "members": [{"member": "BH(OH)2 (X = H)", "BEB on Hartree–Fock's levels": 5.35, "BEB on G₀W₀'s levels": 5.89}, {"member": "BMe(OH)2 (X = Me)", "BEB on Hartree–Fock's levels": 7.78, "BEB on G₀W₀'s levels": 8.65}, {"member": "BF(OH)2 (X = F)", "BEB on Hartree–Fock's levels": 5.66, "BEB on G₀W₀'s levels": 6.4}, {"member": "BCl(OH)2 (X = Cl)", "BEB on Hartree–Fock's levels": 7.66, "BEB on G₀W₀'s levels": 8.56}, {"member": "B(OH)3 (X = OH, hydroxo)", "BEB on Hartree–Fock's levels": 6.72, "BEB on G₀W₀'s levels": 7.38}], "agreement": {"BEB on G₀W₀'s levels against BEB on Hartree–Fock's levels": {"on_each_member's_sign": {"agree": 5, "disagree": 0}, "on_each_pair's_order": {"agree": 10, "disagree": 0}, "mean_difference": 0.742, "mean_absolute_difference_as_percent_of_the_mean_size": 11.2, "mean_absolute_difference_in_changes_between_members_as_percent_of_their_mean_size": 13.6}}}, {"quantity": "the mean static electronic polarisability, in Å³", "methods_and_checks": ["ωB97M-V without its VV10 term, in PySCF, with all electrons in x2c-TZVPPall and diffuse functions. The polarisability is the electronic part alone, from the dipole in small static fields. The check that follows covers only the members that are marked as within it. On 16 measured polarisabilities (of hydrides, halides, three metallocenes and OsO4), ωB97M-V is off by a mean of 0.31 Å³ (3.6%), which passes the limit of 6% that was set beforehand, as do its trends."], "members": [{"member": "BH(OH)2 (X = H)", "ωB97M-V": 3.72}, {"member": "BMe(OH)2 (X = Me)", "ωB97M-V": 5.44}, {"member": "BF(OH)2 (X = F)", "ωB97M-V": 3.57}, {"member": "BCl(OH)2 (X = Cl)", "ωB97M-V": 5.54}, {"member": "B(OH)3 (X = OH, hydroxo)", "ωB97M-V": 4.18}]}]}